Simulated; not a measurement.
{"formula": "Cd2TeSe", "space_group": "R3m", "property": "surface energy and band edges", "of": {"face": "(0 2 -2 1)", "terminations": ["Cd, with Te at 0.25 Å beneath it as cut", "Se, with Cd at 0.23 Å beneath it as cut"]}, "method": {"name": "r²SCAN+rVV10 on a slab", "program": "dft"}, "notes": ["The cut breaks 4.6 Cd–Te (2.78 Å) and 3.1 Cd–Se (2.69 Å) bonds per nm², for the two new faces together.", "The slab's two sides differ, so its energy and stress are their means, and any pair of numbers is in the order of the terminations.", "The slab is bare and stoichiometric. A learned potential (PET-OMat) chose its cut.", "The values leave out spin–orbit coupling.", "The remaining notes are on the crystal's structure and ground state.", "Without spin–orbit coupling, a narrow gap in r²SCAN+rVV10 of a compound of Sb, Te, Hg or Tl can be too wide as well as too narrow.", "With spin–orbit coupling a gap in r²SCAN+rVV10 is usually too narrow, so it needn't be nearer the real one than the gap without."], "caution": "Some of these results are doubtful; see the notes after them.", "values": {"mean_surface_energy_J_per_m2": null, "ionisation_energy_eV": null, "electron_affinity_eV": null}, "structure": {"cell": {"a": 4.462, "c": 21.862}, "sites": [["Cd", "3a", 0, 0, 0], ["Cd", "3a", 0, 0, 0.4894], ["Te", "3a", 0, 0, 0.6184], ["Se", "3a", 0, 0, 0.1207]], "relaxed_in": "r²SCAN+rVV10", "starting_structure": "a calculated one from the Alexandria database", "slab": {"atoms": 40, "thickness_A": 19.2, "surface_cell": {"a": 4.46, "b": 14.8, "gamma": 98.7}}}, "ground_state": {"method": "r²SCAN+rVV10", "program": "dft", "energy_above_hull_meV_per_atom": 19, "magnetic_order": "none"}, "notes_on_the_results": {"notes": ["As cut, the slab seems to have an electric field inside, from a polar cut or from charge that passes between its sides, and it wasn't relaxed. Another termination of this face needn't have one. Such a field tilts a slab's levels, and makes its energy depend on its thickness. So its figures are unreliable, and none is given as a value."], "on_the_method": {"known_error": "None applies, since it gives no value."}}, "run_times": {"this_property": ["The learned potential PET-OMat, first guess at the structure, which DFT may not use (4 atoms): 10 s on 4 vCPUs (Intel Xeon).", "The learned potential PET-OMat, screening and relaxations of candidate slabs, 4 runs (at most 128 atoms): from 48 s (1 face) to 5.7 min (12 faces) on 16 vCPUs, summing to 8.9 min.", "r²SCAN+rVV10 relaxation in a fixed cell, 4 runs (cell with vacuum): from 47 s (28 atoms, 9 k-points, 4 steps) to 75 s (40 atoms, 9 k-points, 5 steps) on 16 vCPUs (AMD EPYC), summing to 3.9 min.", "r²SCAN+rVV10 single point, 15 runs (cell with vacuum): from 21 s (28 atoms, 9 k-points) to 4.0 min (40 atoms, 52 k-points) on 16 vCPUs (AMD EPYC), summing to 21 min.", "r²SCAN+rVV10 single point, 6 runs (4 atoms): from 15 s (256 k-points) to 2.2 min (1,794 k-points) on 4 vCPUs (AMD EPYC), summing to 5.2 min.", "r²SCAN+rVV10 single point with band energies, 2 runs (40 atoms, cell with vacuum): 98 s (16 k-points, bands at 20 k-points) and 1.9 min (21 k-points, bands at 21 k-points) on 16 vCPUs (AMD EPYC).", "r²SCAN+rVV10 single point with band energies, 2 runs (4 atoms, bands at 1 k-point): 6 s (108 k-points) and 7 s (196 k-points) on 4 vCPUs (AMD EPYC).", "HSE06 single point (4 atoms, 108 k-points): 11 s on 16 vCPUs (AMD EPYC).", "HSE06 single point, 2 runs (28 atoms, cell with vacuum): 19 min (9 k-points) and 19 min (8 k-points) on 16 vCPUs (AMD EPYC).", "Together these used 20 vCPU-hours.", "These runs were for 6 cuts of its faces together."]}}